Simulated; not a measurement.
{"formula": "BaCr2(P2O7)2", "space_group": "P-1", "property": "effective masses", "method": {"name": "r²SCAN+U without spin–orbit coupling or phonons, as the bare bands' conductivity masses, averaged over each edge's carriers at 300 K", "program": "The DFT code and BoltzTraP2 26.3.1"}, "notes": ["A carrier's mass is the harmonic mean over directions.", "The distance to the next band is the least at one k-point, among the states within 0.1 eV of the edge.", "The moments are held in their order, which a real crystal may have lost at 300 K. Another order, even of nearly the same energy, can halve or double a heavy mass.", "Values are capped at 50 mₑ. A heavier mass is only rough, and the interpolation's noise can make it far too light.", "These masses can depend strongly on the U, and with the same U two codes differed by a quarter in one of our tests. Real carriers in such a crystal may hop as small polarons, which are left out.", "The remaining notes are on the crystal's structure and ground state.", "In our tests on oxides, the gap in r²SCAN with a U missed measured ones by 0.5 eV on average, and was about as often too wide as too narrow.", "r²SCAN+U can choose the wrong magnetic order, or give one to a crystal that really has none."], "caution": "Some of these results are doubtful; see the notes after them.", "values": {"electron_mass_mₑ": 3.7, "electron_masses_by_direction_mₑ": {"at 2° from b": 1.4, "at 14° from the normal to the bc plane": 12, "normal to the ab plane": "over 50"}, "electron_density_of_states_mass_mₑ": 7.6, "effective_density_of_conduction_states_at_300_K_per_cm3": 5.2e+20, "distance_to_the_next_conduction_band_of_its_spin_eV": 0.0, "hole_mass_mₑ": 15, "hole_masses_by_direction_mₑ": {"along a": 5.6, "at 10° from the normal to the ac plane": "over 50", "normal to the ab plane": "over 50"}, "hole_density_of_states_mass_mₑ": 12, "effective_density_of_valence_states_at_300_K_per_cm3": 1e+21, "distance_to_the_next_valence_band_of_its_spin_eV": 0.0}, "structure": {"cell": {"a": 6.152, "b": 6.2, "c": 7.812, "alpha": 96.53, "beta": 101.63, "gamma": 105.54}, "sites": [["Ba", "1a", 0, 0, 0], ["Cr", "2i", 0.3747, 0.6916, 0.2264], ["P", "2i", 0.181, 0.4618, 0.805], ["P", "2i", 0.4823, 0.2472, 0.3355], ["O", "2i", 0.0686, 0.6842, 0.2702], ["O", "2i", 0.2138, 0.6395, 0.9675], ["O", "2i", 0.2573, 0.6017, 0.6557], ["O", "2i", 0.3156, 0.3649, 0.2386], ["O", "2i", 0.3296, 0.3026, 0.8397], ["O", "2i", 0.4315, 0.0194, 0.2155], ["O", "2i", 0.4664, 0.2327, 0.5226]], "relaxed_in": "r²SCAN+U (U = 1 eV on Cr)", "starting_structure": "a calculated one from the Materials Project"}, "ground_state": {"method": "r²SCAN+U", "program": "dft", "energy_above_hull_meV_per_atom": 0, "magnetic_order": "antiferromagnetic"}, "notes_on_the_results": {"notes": ["Electrons: 1.39 mₑ at 2° from b, 11.8 at 14° from the normal to the bc plane and 1200 normal to the ab plane, with a harmonic mean of 3.73. Their density-of-states mass, with all bands and valleys, is 7.58 mₑ. At the edge's own wavevector, the next band of its spin lies 0.02 eV higher. Among the states within 0.1 eV of the edge, that vertical distance falls to zero.", "Holes: 5.62 mₑ along a, 65 at 10° from the normal to the ac plane and 1400 normal to the ab plane, with a harmonic mean of 15.5. Their density-of-states mass, with all bands and valleys, is 11.7 mₑ. At the edge's own wavevector, the next band of its spin lies 0.08 eV lower. Among the states within 0.1 eV of the edge, that vertical distance falls to zero.", "The magnetic cell is twice as large as the crystal's primitive cell. That folds the bands, so the next band can be the same one, brought from another wavevector."], "on_the_method": {"known_error": "We have no test on magnets or on bands as narrow as its electrons' and holes', whose masses depend strongly on the functional and the U, and whose real carriers often hop as small polarons."}}, "run_times": {"this_property": ["r²SCAN+U single point with band energies, 6 runs (42 atoms, 72 k-points, spin-polarised): from 2.5 min (bands at 40 k-points) to 7.7 min (bands at 287 k-points) on 16 vCPUs (AMD EPYC), summing to 23 min.", "BoltzTraP2, band interpolation and Boltzmann transport (42 atoms, 20 bands, 353 irreducible k-points): 9 s on 4 vCPUs (Intel Xeon).", "Together these used 6.1 vCPU-hours."]}}